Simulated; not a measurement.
{"formula": "Ti2Ir2PdCuAl2", "space_group": "P-4m2", "property": "Bader charges", "method": {"name": "r²SCAN, with Bader's analysis of the density", "program": "our DFT code", "known_error": "In our tests on over 100 crystals, our DFT code's and VASP's mean charges of an element differed by 0.01 e in the median, and by about 0.3 e at most, in perchlorates, where our DFT code's match a calculation with all the electrons."}, "notes": ["Sites are numbered by element in the order of the structure's list, and are given only where an element's atoms differ by 0.05 e or more.", "A Bader charge is not an oxidation state: in a salt it's usually smaller, and in an alloy it also counts how the atoms share the space.", "Our own script averages the atoms' charges, and gives any maximum of the density on a bond between two like atoms of a non-metal or metalloid to those atoms.", "Electrons between the atoms, as in an electride, count as an atom's unless the density has a maximum there.", "The values leave out spin–orbit coupling."], "structure": {"cell": {"a": 4.328, "c": 6.087}, "sites": [["Ti", "2g", 0, 0.5, 0.2552], ["Ir", "1a", 0, 0, 0], ["Ir", "1c", 0.5, 0.5, 0.5], ["Pd", "1b", 0.5, 0.5, 0], ["Cu", "1d", 0, 0, 0.5], ["Al", "2g", 0, 0.5, 0.7454]], "relaxed_in": "r²SCAN", "starting_structure": "a calculated one from the Open Quantum Materials Database"}, "values": {"mean_charges_e": {"Ti": 1.53, "Ir": -2.61, "Pd": -1.09, "Cu": -0.53, "Al": 1.89}, "charges_of_unlike_sites_e": {"Ir1": -2.48, "Ir2": -2.75}, "mean_basin_volumes_Å3": {"Ti": 9.1, "Ir": 25.6, "Pd": 18.3, "Cu": 14.1, "Al": 6.1}}, "ground_state": {"method": "r²SCAN", "program": "our DFT code", "energy_above_hull_meV_per_atom": 27, "magnetic_order": "none"}, "run_times": {"this_property": ["Our DFT code, r²SCAN single point with Bader charges (8 atoms, 768 k-points): 38 s on 4 vCPUs (AMD EPYC)."]}}